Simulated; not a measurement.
{"formula": "Sc4Zn3Sn", "space_group": "R-3m", "property": "Bader charges", "method": {"name": "r²SCAN, with Bader's analysis of the density", "program": "our DFT code", "known_error": "In our tests on over 100 crystals, our DFT code's and VASP's mean charges of an element differed by 0.01 e in the median, and by about 0.3 e at most, in perchlorates, where our DFT code's match a calculation with all the electrons."}, "notes": ["Sites are numbered by element in the order of the structure's list, and are given only where an element's atoms differ by 0.05 e or more.", "A Bader charge is not an oxidation state: in a salt it's usually smaller, and in an alloy it also counts how the atoms share the space.", "Our own script averages the atoms' charges, and gives any maximum of the density on a bond between two like atoms of a non-metal or metalloid to those atoms.", "Electrons between the atoms, as in an electride, count as an atom's unless the density has a maximum there.", "The values leave out spin–orbit coupling."], "structure": {"cell": {"a": 4.777, "c": 23.621}, "sites": [["Sc", "6c", 0, 0, 0.1204], ["Sc", "6c", 0, 0, 0.3713], ["Zn", "3a", 0, 0, 0], ["Zn", "6c", 0, 0, 0.254], ["Sn", "3b", 0, 0, 0.5]], "relaxed_in": "r²SCAN", "starting_structure": "a calculated one from the Alexandria database"}, "values": {"mean_charges_e": {"Sc": 1.4, "Zn": -1.28, "Sn": -1.77}, "charges_of_unlike_sites_e": {"Zn1": -1.39, "Zn2": -1.22}, "mean_basin_volumes_Å3": {"Sc": 12.5, "Zn": 24.0, "Sn": 33.4}}, "ground_state": {"method": "r²SCAN", "program": "our DFT code", "energy_above_hull_meV_per_atom": 54, "magnetic_order": "none"}, "run_times": {"this_property": ["Our DFT code, r²SCAN single point with Bader charges (8 atoms, 784 k-points): 18 s on 4 vCPUs (AMD EPYC)."]}}